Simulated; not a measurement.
{"formula": "Ca2RuAgN", "space_group": "P4/mmm", "property": "electric field gradients and quadrupole couplings", "method": {"name": "r²SCAN", "program": "dft", "known_error": "In our tests on 74 crystals, 83 quadrupole couplings of various elements lay typically 10% from the measured ones, and within 25% four times in five, though small ones can be far off."}, "notes": ["The gradients are for atoms at rest. Vzz is the tensor's principal value of largest size. A coupling is the size of eQVzz/h, for the isotope's tabulated quadrupole moment Q (Stone, IAEA, INDC(NDS)-0833, 2021)."], "caution": "Some of these results are doubtful; see the notes after them.", "values": {"sites": {"Ca": {"Vzz_1e21_V_per_m2": -3.96, "asymmetry": 0.69, "isotope": "43Ca", "quadrupole_coupling_size_MHz": 3.91, "highest_NQR_line_MHz": 0.794}, "Ru": {"Vzz_1e21_V_per_m2": -22.0, "asymmetry": 0.0, "isotope": "101Ru", "quadrupole_coupling_size_MHz": 245, "highest_NQR_line_MHz": 73.5}, "Ag": {"Vzz_1e21_V_per_m2": 2.43, "asymmetry": 0.0}, "N": {"Vzz_1e21_V_per_m2": -5.41, "asymmetry": 0.0, "Vzz_axis": "along c (towards a neighbouring Ru)", "isotope": "14N", "quadrupole_coupling_size_MHz": 2.67, "highest_NQR_line_MHz": 2.0}}}, "structure": {"cell": {"a": 5.042, "c": 3.77}, "sites": [["Ca", "2e", 0, 0.5, 0.5], ["Ru", "1a", 0, 0, 0], ["Ag", "1c", 0.5, 0.5, 0], ["N", "1b", 0, 0, 0.5]], "relaxed_in": "r²SCAN", "starting_structure": "a calculated one from the Alexandria database"}, "ground_state": {"method": "r²SCAN", "program": "dft", "energy_above_hull_meV_per_atom": 65, "magnetic_order": "none"}, "notes_on_the_results": {"notes": ["By Löwdin's projections, N's p orbital along the axis of Vzz holds 1.47 electrons, and the two across it 1.34 each on average. These counts move charge from anions to cations, so they compare only between sites with like neighbours, and to about 0.03 electron. In our tests an imbalance of under 0.2 electron followed the gradient poorly.", "At Ca, Ru and Ag, a coarser mesh of k-points may change the gradient by up to a quarter, or by 0.04 × 10²¹ V/m² where it is small."]}, "run_times": {"this_property": ["r²SCAN single point with electric field gradients, 2 runs (5 atoms): 17 s (1,944 k-points) and 29 s (3,840 k-points) on 4 vCPUs (AMD EPYC).", "r²SCAN single point (5 atoms, 882 k-points): 7 s on 4 vCPUs (AMD EPYC).", "Together these used 3.5 vCPU-minutes."]}}